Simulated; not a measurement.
{"formula": "Na5Mg2Tl4", "space_group": "P2/m", "property": "relaxed structure and formation energy", "method": {"name": "r²SCAN", "program": "our DFT code", "known_error": "On alloys and other crystals with few anions or none in our tests, it missed measured formation enthalpies by 0.05 eV per atom and volumes by 1.5% on average. Its competing phases and elements may have used any of our builds. Put on one zero, their energies agreed within 0.13 meV per atom in nine of ten, but about one magnetic run in fifty ended in another state."}, "notes": ["A learned potential took the relaxation's first steps, and DFT finished it. No distortion of lower symmetry was looked for, except any that an order of spins or orbitals brings, so the crystal may be unstable against one.", "The values with spin–orbit coupling rest on a further run, with no atom moved. All the others leave it out. In our tests on six compounds, our DFT code and VASP differed by 0.01 eV per atom on average in the coupling's effect on the formation energy.", "The hull is built from a list of measured and predicted phases of these elements, in the same method. Most of those were relaxed by a learned potential and then loosely by DFT, which in a few left the potential's cell as it was.", "Without spin–orbit coupling, which lowers free atoms of Tl, Pb, Bi and Po, the cohesive energy is too high.", "The states at the Fermi level are averaged over about 0.1 eV.", "A label such as Na1 counts that element's sites, in the structure's order.", "The formation energy is relative to bcc Na, hcp Mg and hcp Tl.", "Our list of phases has no other structure of this formula, so none was compared."], "values": {"formation_energy_eV_per_atom": -0.119, "energy_above_hull_meV_per_atom": 15, "cohesive_energy_eV_per_atom": 1.68, "band_gap_eV": 0.0, "states_at_fermi_level_per_eV_per_atom": 0.37, "unenhanced_sommerfeld_coefficient_mJ_per_K2_per_mol_of_atoms": 0.88, "density_g_per_cm3": 5.35, "volume_Å3_per_atom": 27.67, "magnetic_order": "none", "formation_energy_with_spin_orbit_eV_per_atom": -0.152, "band_gap_with_spin_orbit_eV": 0.0, "states_at_fermi_level_with_spin_orbit_per_eV_per_atom": 0.37, "dimensions_of_bonding": 3, "is_polar": false, "nearest_neighbours_Å": {"Mg–Mg": 3.01, "Mg–Tl": 3.03, "Na–Tl": 3.25, "Na–Mg": 3.26}, "neighbours": {"Na1": "4 Tl at 3.25 Å and 6 Na (2 at 3.44, 2 at 3.45 and 2 at 3.52 Å)", "Na2": "1 Mg at 3.26 Å, 6 Tl (2 at 3.33, 2 at 3.55 and 2 at 3.59 Å) and 5 Na at 3.40 to 3.82 Å", "Na3": "1 Mg at 3.26 Å, 6 Tl (2 at 3.38, 2 at 3.46 and 2 at 3.49 Å) and 5 Na at 3.44 to 3.82 Å", "Mg": "3 Mg (1 at 3.01 and 2 at 3.44 Å), 6 Tl (2 at 3.03, 2 at 3.14 and 2 at 3.15 Å) and 2 Na at 3.26 Å", "Tl1": "4 Mg (2 at 3.14 and 2 at 3.15 Å), 6 Na (2 at 3.33, 2 at 3.46 and 2 at 3.55 Å) and 2 Tl at 3.44 Å", "Tl2": "2 Mg at 3.03 Å, 8 Na at 3.25 to 3.59 Å and 2 Tl at 3.44 Å"}, "lowest_mixture_of_other_formulas": [{"formula": "Na4MgTl3", "space_group": "P-4m2", "share_of_atoms": 0.606, "formation_energy_eV_per_atom": -0.141, "structure_is_from": "OQMD"}, {"formula": "Na20MgTl18", "space_group": "Pm-3", "share_of_atoms": 0.295, "formation_energy_eV_per_atom": -0.166, "structure_is_by_analogy": true}, {"formula": "Mg", "share_of_atoms": 0.099}], "energy_above_that_mixture_meV_per_atom": 15}, "structure": {"cell": {"a": 8.565, "b": 3.442, "c": 10.364, "beta": 95.13}, "sites": [["Na", "1a", 0, 0, 0], ["Na", "2m", 0.0336, 0, 0.3407], ["Na", "2m", 0.3567, 0, 0.8696], ["Mg", "2m", 0.4158, 0, 0.3661], ["Tl", "2n", 0.2768, 0.5, 0.5814], ["Tl", "2n", 0.2898, 0.5, 0.1402]], "relaxed_in": "r²SCAN", "before_relaxation": {"source": "a calculated one from the Alexandria database", "space_group": "P2/m", "cell": {"a": 8.701, "b": 3.444, "c": 10.55, "beta": 95.05}, "sites": [["Na", "1a", 0, 0, 0], ["Na", "2m", 0.038, 0, 0.3376], ["Na", "2m", 0.3536, 0, 0.8694], ["Mg", "2m", 0.4184, 0, 0.3651], ["Tl", "2n", 0.2715, 0.5, 0.5824], ["Tl", "2n", 0.2945, 0.5, 0.1391]]}}, "notes_on_the_results": {"notes": ["The relaxed crystal is itself among the listed phases, one from Alexandria.", "No lower state came from starting with parallel or opposed spins."]}, "run_times": {"relaxation_and_ground_state": ["The learned potential PET-MAD, first guess at the structure, which DFT may not use (11 atoms): 11 s on 4 vCPUs (Intel Xeon).", "Our DFT code, r²SCAN single point, 4 runs (11 atoms): from 14 s (108 k-points, light settings) to 17 s (36 k-points, spin-polarised) on 4 vCPUs (Intel Xeon), summing to 60 s.", "Our DFT code, r²SCAN single point, 8 runs: from 7 s (11 atoms, 108 k-points, spin-polarised, light settings) to 22 s (22 atoms, 60 k-points, spin-polarised, light settings) on 16 vCPUs (Intel Xeon), summing to 99 s.", "Our DFT code, r²SCAN relaxation, 2 runs (11 atoms): 17 s (280 k-points, 4 steps) and 19 s (140 k-points, 7 steps) on 16 vCPUs (Intel Xeon).", "Our DFT code, r²SCAN single point with band energies (11 atoms, 144 k-points, bands at 231 k-points): 17 s on 16 vCPUs (Intel Xeon).", "Our DFT code, r²SCAN single point with density of states (11 atoms, 72 k-points, 576-point k-mesh for the density of states): 14 s on 16 vCPUs (Intel Xeon).", "Our DFT code, r²SCAN+SOC single point with density of states (11 atoms, 72 k-points, 576-point k-mesh for the density of states): 44 s on 16 vCPUs (Intel Xeon).", "Together these used 61 vCPU-minutes."]}}